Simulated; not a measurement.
{"formula": "Ba2Zr7O16", "space_group": "R-3", "property": "surface energy and band edges", "of": {"face": "(1 0 -1 1)", "termination": "Zr, with O at 0.30 Å beneath it as cut"}, "method": {"name": "r²SCAN on a slab, with HSE06 for the band edges that are marked so", "program": "dft", "known_error": "In our tests on ten faces, ionisation energies were on average 0.4 eV off in HSE06 and 0.8 in r²SCAN, and up to 1.1 and 1.7 too low (MgO), and seven faces' affinities 0.3 and 0.4 eV off on average, and up to 0.9 and 1.2; the surface energy is untested."}, "notes": ["The band edges are the crystal's own, and leave out the face's states in the gap.", "The cut parts a slightly buckled plane of atoms, and a face that ends in the whole plane can have very different values.", "The cut breaks 16.7 Zr–O (2.10 to 2.34 Å) and 6.7 Ba–O (2.68 to 2.71 Å) bonds per nm², for the two new faces together.", "The slab is bare and stoichiometric. A learned potential (PET-OMat) chose its cut and starting positions, from which r²SCAN relaxed it, with its middle held. A reconstruction may have been missed.", "The remaining notes are on the crystal's structure and ground state.", "The gap in r²SCAN is typically 20 to 30% too narrow, by our tests."], "caution": "Some of these results are doubtful; see the notes after them.", "structure": {"cell": {"a": 6.479, "c": 27.197}, "sites": [["Ba", "6c", 0, 0, 0.3337], ["Zr", "3a", 0, 0, 0], ["Zr", "18f", 0.0021, 0.3689, 0.8837], ["O", "6c", 0, 0, 0.2342], ["O", "6c", 0, 0, 0.4315], ["O", "18f", 0.0054, 0.2693, 0.9551], ["O", "18f", 0.0132, 0.2889, 0.1374]], "relaxed_in": "r²SCAN", "starting_structure": "a calculated one from the Materials Project", "slab": {"atoms": 75, "thickness_A": 16.5, "surface_cell": {"a": 6.48, "b": 9.81, "gamma": 109.3}}}, "values": {"surface_energy_J_per_m2": 1.45, "ionisation_energy_eV": 4.99, "electron_affinity_eV": 0.64, "ionisation_energy_hse06_eV": 5.67, "electron_affinity_hse06_eV": 0.24, "gap_at_face_eV": 3.34, "filled_surface_states_above_valence_top_eV": 0.24, "empty_surface_states_below_conduction_bottom_eV": 0.77, "tensile_surface_stress_averaged_over_directions_N_per_m": -0.2, "outer_atoms_move_out_from_slab_middle_A": {"Zr": -0.47}}, "ground_state": {"method": "r²SCAN", "program": "dft", "energy_above_hull_meV_per_atom": 34, "magnetic_order": "none"}, "notes_on_the_results": {"notes": ["The lowest of the face's empty states lies only 1.41 eV under the vacuum level, and so may reach well outside the face."]}, "run_times": {"this_property": ["The learned potential PET-OMat, first guess at the structure, which DFT may not use (25 atoms): 11 s on 4 vCPUs (Intel Xeon).", "The learned potential PET-OMat, screening and relaxations of candidate slabs, 4 runs: from 3.6 min (at most 128 atoms, 1 face) to 6.7 min (at most 128 atoms, 13 faces) on 16 vCPUs, summing to 22 min.", "r²SCAN relaxation in a fixed cell (100 atoms, 4 k-points, cell with vacuum, 8 steps): 1.9 min on 16 vCPUs (AMD EPYC).", "r²SCAN single point, 2 runs: 70 s (25 atoms, 48 k-points) and 3.9 min (100 atoms, 6 k-points, cell with vacuum) on 4 vCPUs (Intel Xeon).", "r²SCAN relaxation in a fixed cell, 5 runs (cell with vacuum): from 23 s (50 atoms, 9 k-points, 7 steps) to 1.8 min (150 atoms, 4 k-points, 9 steps) on 16 vCPUs, summing to 3.6 min.", "r²SCAN single point, 7 runs (cell with vacuum): from 13 s (50 atoms, 4 k-points) to 68 s (150 atoms, 6 k-points) on 16 vCPUs (AMD EPYC), summing to 3.7 min.", "r²SCAN single point, 3 runs: from 18 s (25 atoms, 48 k-points) to 30 s (25 atoms, 60 k-points) on 4 vCPUs (AMD EPYC), summing to 73 s.", "r²SCAN single point with band energies, 3 runs (cell with vacuum): from 56 s (75 atoms, 16 k-points, bands at 20 k-points) to 2.7 min (150 atoms, 6 k-points, bands at 14 k-points) on 16 vCPUs (AMD EPYC), summing to 4.8 min.", "r²SCAN single point with band energies (25 atoms, 25 k-points, bands at 1 k-point): 9 s on 4 vCPUs (AMD EPYC).", "HSE06 single point with band energies (25 atoms, 25 k-points, bands at 4 k-points): 32 s on 16 vCPUs (Intel Xeon).", "HSE06 single point, 3 runs (4 k-points, cell with vacuum): from 35 s (50 atoms) to 3.0 min (100 atoms) on 16 vCPUs (AMD EPYC), summing to 4.5 min.", "Together these used 11 vCPU-hours.", "These runs were for 3 cuts of its faces together."]}}